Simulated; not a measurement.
{"title": "Ligand exchange on a hydrogen-ended face, on Si(111), with one H on each top Si atom: Ti(NMe₂)₄ binds at Si–H and loses NMe₂ as HNMe₂", "sort": "ligand exchange on a hydrogen-ended face", "process": "Steps of this sort occur in a precursor's half-cycle of atomic layer deposition. These molecules and this surface are one of many combinations that were calculated for comparison, and need not be a working process.", "equation": "Si–H* + Ti(NMe₂)₄ → Si–Ti(NMe₂)₃* + HNMe₂", "notation": "A star marks what is bound to the surface. NMe₂ is dimethylamido.", "surface": "Si(111), with one H on each top Si atom", "molecules": ["Ti(NMe₂)₄, tetrakis(dimethylamido)titanium (TDMAT)", "HNMe₂, dimethylamine"], "series": [{"series": "on several surfaces: Ti(NMe₂)₄ binds at X–H and loses NMe₂ as HNMe₂", "what_changes": "the surface", "here": "Si(111), with one H on each top Si atom"}, {"series": "on Si(111), with one H on each top Si atom: M(NMe₂)₄ binds at Si–H and loses NMe₂ as HNMe₂", "what_changes": "the central atom M", "here": "Ti"}, {"series": "on Si(111), with one H on each top Si atom: TiL₄ binds at Si–H and loses L as HL", "what_changes": "the ligand L", "here": "NMe₂"}], "method": {"slab": "The slab was cut from the bulk crystal, with 3 bilayers and an H-capped back. The lowest bilayer and its H are held. The cell has r²SCAN+rVV10's own lattice constants. For this record DFT relaxed all but the 27 held atoms of the slab's 72 (Si₅₄H₁₈), in a periodic cell of 11.53 by 11.53 Å at 120° (1.15 nm²) that is 30 Å high. Any DFT that went into making the slab beforehand, as for its lattice constants, was done in our DFT code, another plane-wave PAW code.", "dft": "Plane-wave PAW DFT in VASP 6.6.1, with a cutoff of 500 eV, a 2×2 mesh of k-points shifted from Γ by 0.5 and 0.5 of a step, Gaussian smearing of 0.01 eV and a dipole correction. Each gas is one molecule in a box, at the same cutoff. The PAW datasets are VASP's C_GW_new, H_GW, N_GW_new, Si and Ti_sv_GW, whose projectors are applied in real space on slabs. Structures were converged on r²SCAN+rVV10's own forces, to 0.03 eV/Å unless a doubt says otherwise, by our optimiser, in which a learned potential only chooses the next point. Each energy is then a single point from a fresh start, with its total moment held at a whole number. Where a closed shell on a slab had orbitals that polarise easily, or a narrow gap, a start with opposed moments was tried too, and a triplet if that won, if the gap was narrow or, in r²SCAN+rVV10, if one atom had filled and empty levels close together. A molecule with a small gap was tried at other total moments. Other methods began from r²SCAN+rVV10's moments, and on a slab kept an open shell's total. The lowest state is given, and that search can miss a lower one. The values in HSE06-D3(BJ), rev-vdW-DF2 and RPBE are such single points on r²SCAN+rVV10's structures, and not those methods' own minima or saddles. RPBE has no dispersion term, so can put a state that dispersion binds, as it does a large adsorbed molecule, far too high. Short launches in RPBE start each run, seed its spins, and print the charges of r²SCAN+rVV10's orbitals, which they then hold still. Their energies and forces, of which VASP can warn, aren't used.", "search": "Paths were searched with the potential PET-MAD (PET-MAD-S 1.6, learned from r²SCAN without spin), with D3(BJ) added. From 2 choices of reacting atoms it relaxed 336 poses with the bonds half made, tried to climb from 55 of them to saddles, and drove the bonds from 78 other starts, and found 3 paths, repeats included. A second learned potential made 109 further searches for saddles and relaxed 200 poses of the adsorbed gas. 2 of the lowest paths were then tried in DFT. A path, or another reaction altogether, may exist."}, "known_errors": ["This sort of step hasn't been checked against measurements. Where 17 of our saddles' energies from the gas were set against experiments, mostly for small molecules on silicon and metals, r²SCAN+rVV10 was off by 0.38 eV on average (70% of their mean size), and too low in 16. On the same structures the error was 0.30 eV (55%) in rev-vdW-DF2, 0.28 eV (51%) in RPBE. These checks, and any counts of repeated searches, are from calculations in our DFT code, another code. On our DFT code's structures for 81 cases, VASP's barriers and energies differed from that code's by a mean 0.016 eV in r²SCAN+rVV10 (1.4% of their mean size), by 0.009 eV or less in HSE06-D3(BJ) and RPBE (under 1%), and by 0.031 eV in rev-vdW-DF2 (3%). In the 38 quickest of 64 cases that were repeated whole, r²SCAN+rVV10's values differed by a median 0.013 eV (1%). But three of those searches ended with another path or site, and had values up to fourfold, or 1.5 eV, apart.", "In 97 random steps of this kind, searched with one potential, a second search with twice the tries found a path more than 0.1 eV lower, or one with no barrier, in 16, where barriers averaged 0.9 eV. Three slower ones hadn't ended, and neither search can find a mechanism that wasn't among its routes.", "In our DFT code, a finer k-mesh moved barriers and reaction energies by under 0.01 eV on average (under 1%), and by 0.17 eV at most.", "Energies are electronic ones, extrapolated to no smearing, with no zero-point, thermal or entropy terms and no spin–orbit coupling. They hold for this slab and coverage, and the slab's size wasn't varied for this case."], "reacting_bonds": {"where_the_product's_search_began": "at a SiH bonded to three Si, with that group's own hydrogen", "bonds_to_form": ["H67–N75", "Ti73–Si49"], "bonds_to_break": ["Si49–H67"], "bonds_free_to_break_or_stay": ["Ti73–N75"]}, "outcome": "No path for this step was found, so the barrier is unknown. One search ended thus: “What stays took another site.” The product is the lowest that a separate search with the potential found, relaxed by DFT.", "values": [{"quantity": "barrier", "definition": "No path was found.", "eV": null}, {"quantity": "adsorption energy", "definition": "The energy of the adsorbed complex less that of the reactants apart. It's negative where the gas binds, before it reacts. Only places near the reacting sites were searched.", "eV": {"r²SCAN+rVV10": -0.57, "HSE06-D3(BJ)": -0.69, "rev-vdW-DF2": -0.57, "RPBE": 0.55}, "agreement": "The slab's 3 methods with dispersion agree on the sign, and span 0.12 eV, or 21% of r²SCAN+rVV10's value. RPBE, without dispersion, has the opposite sign to r²SCAN+rVV10."}, {"quantity": "reaction energy", "definition": "The energy of the products apart less that of the reactants apart. It's negative where the step releases energy.", "eV": {"r²SCAN+rVV10": 0.03, "HSE06-D3(BJ)": -0.26, "rev-vdW-DF2": -0.03, "RPBE": 0.87}, "agreement": "The slab's 3 methods with dispersion lie on both sides of zero, and span 0.29 eV."}], "notes": ["HSE06-D3(BJ)'s exact exchange is on VASP's coarser grid (PRECFOCK = Fast). "], "states": {"about": "All of these are r²SCAN+rVV10's, unless a key names another method. An atom's number is its place in the cell, and a bonded neighbour is any atom within about 1.3 times the sum of the covalent radii, which at a saddle can be a mere contact. Energies count from the surface before the step, with any arriving gas far away. Stiff vibrations are the harmonic ones above 1300 cm⁻¹, of the atoms around the reacting bonds alone. A slab's gap and edges are those of the whole thin slab at its k-points, surface states and underside included, so they aren't the material's own. Those points omit Γ, so they can overstate even the slab's gap, and serve only to compare states. Where a molecule has no bound empty level, its LUMO is a state of its box. The dipole is the whole cell's, and is positive where its positive end is on top. Bader's charges are left out where their basins were doubtful, and on a slab with covalent bonds between like atoms, where their signs can mislead. Hirshfeld's are on another scale, and are usually several times smaller. ", "in_order": [{"state": "the surface before the step", "is": "a minimum", "lengths_Å": {"Si49–H67": 1.5}, "stiff_vibrations_per_cm": [2141], "bonded_neighbours_Å": {"Si49": "H67 1.50, Si40 2.35, Si37 2.35, Si39 2.35", "H67": "Si49 1.50"}, "hirshfeld_charges_e": {"Si49": 0.06, "H67": -0.07}, "gap_eV": {"r²SCAN+rVV10": 1.43, "HSE06-D3(BJ)": 1.85}, "band_edges_from_the_vacuum_eV": {"r²SCAN+rVV10": {"highest_filled": -5.05, "lowest_empty": -3.62}, "HSE06-D3(BJ)": {"highest_filled": -5.28, "lowest_empty": -3.43}}, "dipole_e_Å": 0.0}, {"state": "the arriving gas", "is": "a molecule of TiC₈H₂₄N₄", "lengths_Å": {"Ti73–N75": 1.91}, "bonded_neighbours_Å": {"Ti73": "N102 1.91, N75 1.91, N84 1.91, N93 1.91", "N75": "C76 1.44, C74 1.45, Ti73 1.91"}, "hirshfeld_charges_e": {"N75": -0.27}, "homo_lumo_gap_eV": {"r²SCAN+rVV10": 3.45, "HSE06-D3(BJ)": 4.54}}, {"state": "the adsorbed complex", "is": "a minimum off the path, the lowest that was found with the gas whole, which may lie at another site", "energy_eV": -0.57, "lengths_Å": {"Ti73–N75": 1.92, "H90–H67": 2.27, "H106–H64": 2.28}, "bonded_neighbours_Å": {"H64": "Si46 1.49", "H67": "Si49 1.49", "Ti73": "N102 1.91, N84 1.91, N75 1.92, N93 1.93", "N75": "C76 1.44, C74 1.45, Ti73 1.92", "H90": "C85 1.10", "H106": "C101 1.10"}, "hirshfeld_charges_e": {"H64": -0.06, "H67": -0.06, "N75": -0.27, "H90": 0.02, "H106": 0.02}, "gap_eV": {"r²SCAN+rVV10": 1.17, "HSE06-D3(BJ)": 1.85}, "dipole_e_Å": 0.12}, {"state": "the surface after the step", "is": "a minimum", "lengths_Å": {"Ti73–Si49": 2.73}, "bonded_neighbours_Å": {"Si49": "Si40 2.37, Si39 2.37, Si37 2.37, Ti73 2.73", "Ti73": "N93 1.89, N102 1.89, N84 1.89, Si49 2.73"}, "hirshfeld_charges_e": {"Si49": -0.13}, "gap_eV": {"r²SCAN+rVV10": 1.42, "HSE06-D3(BJ)": 1.84}, "band_edges_from_the_vacuum_eV": {"r²SCAN+rVV10": {"highest_filled": -3.93, "lowest_empty": -2.51}, "HSE06-D3(BJ)": {"highest_filled": -4.2, "lowest_empty": -2.36}}, "dipole_e_Å": 0.72}, {"state": "the leaving gas", "is": "a molecule of C₂H₇N", "lengths_Å": {"H67–N75": 1.01}, "bonded_neighbours_Å": {"H67": "N75 1.01", "N75": "H67 1.01, C74 1.45, C76 1.45"}, "hirshfeld_charges_e": {"H67": 0.1, "N75": -0.17}, "homo_lumo_gap_eV": {"r²SCAN+rVV10": 5.13, "HSE06-D3(BJ)": 5.61}}]}, "structures": {"about": "Positions in Å of the reacting groups and the atoms that hold them, with the vacuum along +z. The slab is periodic in its plane, so two bonded atoms may be printed a cell apart. The minima and saddles are r²SCAN+rVV10's.", "the surface before the step": "Si37 5.77 5.55 13.76; Si39 7.69 2.22 13.76; Si40 9.61 5.55 13.76; Si49 7.69 4.44 14.52; H67 7.69 4.44 16.02", "the surface after the step": "Si37 5.82 5.52 13.84; Si39 7.68 2.28 13.84; Si40 9.56 5.51 13.84; Si49 7.69 4.44 14.82; Ti73 7.69 4.44 17.54; C83 4.98 3.70 18.87; N84 5.90 4.54 18.15; C85 5.37 5.87 17.92; H86 4.06 3.54 18.30; H87 5.43 2.73 19.09; H88 4.70 4.16 19.83; H89 6.08 6.49 17.37; H90 5.15 6.38 18.87; H91 4.44 5.84 17.33; C92 9.67 2.45 18.88; N93 8.48 2.84 18.15; C94 7.60 1.72 17.90; H95 10.28 3.32 19.13; H96 10.28 1.75 18.29; H97 9.40 1.94 19.82; H98 6.72 2.05 17.33; H99 8.09 0.94 17.29; H100 7.25 1.26 18.83; C101 10.09 5.71 17.93; N102 8.67 5.92 18.16; C103 8.41 7.14 18.88; H104 10.26 4.78 17.38; H105 10.53 6.52 17.34; H106 10.64 5.64 18.88; H107 7.34 7.25 19.09; H108 8.94 7.14 19.85; H109 8.75 8.02 18.32"}, "run_times": ["search for the step's paths with the learned potential PET-MAD and D3(BJ), 2 runs (109 atoms): 7,144 to 8,706 s each on 16 vCPUs (AMD EPYC, Intel Xeon).", "first guesses at the step's saddles with the learned potential PET-MAD and D3(BJ), 2 runs (109 atoms): 693 to 852 s each on 16 vCPUs (AMD EPYC).", "searches for saddles and their ends with a learned potential, and not DFT, 4 runs (109 atoms): 25 to 179 s each on one shared H100.", "relaxations with a learned potential, and not DFT, 3 runs (99 to 109 atoms): 19 to 39 s each on one shared H100.", "checks of the proposed structures with the learned potential PET-MAD and D3(BJ), 3 runs (109 atoms): 25 to 56 s each on 8 vCPUs (AMD EPYC, Intel Xeon).", "r²SCAN+rVV10 relaxation in VASP, with the learned potential PET-MAD choosing the steps, 13 runs (72 to 109 atoms): 316 to 6,136 s each on 32 vCPUs (AMD EPYC, Intel Xeon).", "r²SCAN+rVV10 single point in VASP, after a rough start in RPBE, 13 runs (72 to 109 atoms): 301 to 4,081 s each on 32 vCPUs (AMD EPYC, Intel Xeon).", "r²SCAN+rVV10 relaxation of a molecule in VASP, with the learned potential PET-MAD choosing the steps, 4 runs (10 to 37 atoms): 194 to 5,798 s each on 8 vCPUs (AMD EPYC).", "r²SCAN+rVV10 single point of a molecule in VASP, after a rough start in RPBE, 3 runs (10 to 37 atoms): 119 to 748 s each on 8 vCPUs (AMD EPYC, Intel Xeon).", "r²SCAN+rVV10 search for saddles and their ends in VASP, with the learned potential PET-MAD choosing the steps, 2 runs (109 atoms): 15,774 to 33,674 s each on 32 vCPUs (AMD EPYC, Intel Xeon).", "search for the lowest product with the learned potential PET-MAD and D3(BJ) (109 atoms): 450 s on 16 vCPUs (AMD EPYC).", "rev-vdW-DF2 single point of a molecule in VASP, after a rough start in RPBE, 2 runs (10 to 37 atoms): 47 to 2,376 s each on 8 vCPUs (AMD EPYC, Intel Xeon).", "RPBE single point of a molecule in VASP, after a rough start in RPBE, 2 runs (10 to 37 atoms): 26 to 480 s each on 8 vCPUs (AMD EPYC, Intel Xeon).", "HSE06-D3(BJ) single point of a molecule in VASP, after a rough start in RPBE, 2 runs (10 to 37 atoms): 59 to 142 s each on 8 vCPUs (AMD EPYC, Intel Xeon).", "rev-vdW-DF2 single point in VASP, after a rough start in RPBE, 4 runs (72 to 109 atoms): 183 to 871 s each on 16 vCPUs (AMD EPYC).", "RPBE single point in VASP, after a rough start in RPBE, 4 runs (72 to 109 atoms): 161 to 661 s each on 16 vCPUs (AMD EPYC, Intel Xeon).", "HSE06-D3(BJ) single point in VASP, after a rough start in RPBE, 4 runs (72 to 109 atoms): 2,453 to 22,113 s each on 32 vCPUs (AMD EPYC).", "r²SCAN+rVV10 force constants by finite differences in VASP, 4 runs (72 to 109 atoms): 2,839 to 12,189 s each on 32 vCPUs (AMD EPYC, Intel Xeon).", "r²SCAN+rVV10 force constants by finite differences in VASP, 2 runs (10 to 37 atoms): 1,650 to 10,444 s each on 8 vCPUs (AMD EPYC)."]}